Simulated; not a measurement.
{"formula": "Y2O3", "space_group": "Ia-3", "property": "barrier to an ion's migration", "of": {"ion": "O", "charge": -2, "mechanism": "vacancy", "path": "the easiest"}, "method": {"name": "r²SCAN in a supercell, on paths from nudged elastic bands in the learned potential PET-MAD", "program": "Our DFT code, with UPET 0.3.1 and ASE 3.30 for the paths", "known_error": "For doubly charged ions in crystals without moments we have compared only four barriers with measurements, which plain r²SCAN missed by 0.1 to 0.3 eV, three of them too low."}, "notes": ["The barrier is the least energy, above the lowest form of one isolated vacancy, at which the hops that were found join into an endless path. The energy to make the vacancy, its binding to other defects, and zero-point motion are left out.", "The supercell has 80 atoms and repeats every 10.6 Å, with the crystal's lattice held. The vacancy is made by removing O²⁻, against a uniform background charge, so no polaron goes with it.", "The potential's own values come from structures that the learned potential PET-MAD relaxed and DFT didn't. The potential was trained on r²SCAN, and has no notion of charge.", "Fixed settings of the search for hops, unless a run says otherwise: BFGS relaxes the defect's forms to 0.015 eV/Å or for 150 steps, whichever comes first. A band starts with 5 to 9 images between its ends, and has springs of 1 eV/Å² and the improved tangent. FIRE moves it to 0.3 eV/Å or for 25 steps, and then, with its top image climbing and looser limits for the others, to 0.04 eV/Å or for 80 steps. A band that passes a resting place is split there. A top image that hasn't settled is then moved on its own, by BFGS. A hop is given up if its ends relax to other places, if over 0.12 eV/Å is left on its top image, or if an atom jumps over 2.2 Å between images. In a larger cell BFGS relaxes each form and saddle to 0.01 eV/Å or for 110 steps, with a saddle kept from moving along its band. Any band still running 120 minutes into the search is stopped, and so is any relaxation at 180 minutes.", "Fixed settings of DFT's correction of a hop: it takes up to 10 quasi-Newton steps, which start from the potential's force constants and move no atom over 0.2 Å. They end once the next is predicted to change the energy by under 0.02 eV, or 0.06 after the last that is allowed, and that change is added. A saddle whose first forces reach 0.15 eV/Å (rms) is also tested by a step off it, if any step is left.", "The remaining notes are on the crystal's structure and ground state.", "The gap in r²SCAN is typically 20 to 30% too narrow, by our tests."], "caution": "Some of these results are doubtful; see the notes after them.", "values": {"barrier_eV": 1.0, "path_crosses_the_crystal": "in all three directions", "hops_calculated_in_DFT": [{"between": "two O sites", "length_Å": 3.12, "saddle_above_the_lowest_form_eV": 0.64}, {"between": "two O sites", "length_Å": 2.92, "saddle_above_the_lowest_form_eV": 1.0}, {"between": "two O sites", "length_Å": 2.93, "saddle_above_the_lowest_form_eV": 1.19}], "neighbours_of_the_moving_ion": {"at_the_limiting_saddle": "2 Y at 2.10 Å and 3 O at 2.83 to 3.18 Å", "nearest_other_atom_there": "Y at 3.07 Å", "nearest_Y_there_had_they_not_moved": "1.79 to 1.91 Å", "nearest_Y_when_it_is_on_its_lattice_site": "4 at 2.25 to 2.33 Å"}, "by_the_learned_potential_alone": {"barrier_without_size_correction_eV": 1.21, "energies_along_the_limiting_hop_without_size_correction_eV": [0.0, 0.28, 0.88, 1.21, 0.9, 0.32, 0.02], "limiting_hop_bows_by_Å": 0.5}}, "structure": {"cell": {"a": 10.61}, "sites": [["Y", "8a", 0, 0, 0], ["Y", "24d", 0.2826, 0, 0.25], ["O", "48e", 0.0983, 0.1408, 0.6299]], "relaxed_in": "r²SCAN", "starting_structure": "a measured one from the Crystallography Open Database"}, "ground_state": {"method": "r²SCAN", "program": "our DFT code", "energy_above_hull_meV_per_atom": 0, "magnetic_order": "none"}, "notes_on_the_results": {"notes": ["For 1 of the other saddles, DFT's energy is that of a structure which the potential relaxed and DFT didn't, since DFT's forces on it were already small.", "The barrier isn't corrected for the strain between the defect and its periodic copies, which is often worth 0.1 eV. The potential's correction, from a cell of 320 atoms (18.4 Å), wasn't applied, since its energies, on structures that it relaxed and DFT didn't, shift there against each other by up to 0.18 eV, which is more than strain would explain, so the cell's size may matter more than usual. By a sum over point charges, the charge's interaction with its copies makes the barrier too high by about 0.5 eV divided by the static permittivity, which wasn't calculated.", "On the potential's vacancy and saddle, r²SCAN found forces of 0.43 eV/Å (rms). Relaxing them in r²SCAN moved atoms by up to 0.15 Å. That took 2 steps for the vacancy and 1 step for the saddle.", "In the supercell the potential has 1.21 eV for the saddle that limits its own easiest path, and on the same structures, with no atom moved, a second potential, PET-OMat, has 1.33 eV.", "The search follows a limited number of forms and hops, and can miss a lower path. Of 8 candidate hops, 6 were followed to a saddle.", "The remaining notes are on the crystal's structure and ground state.", "Only estimates put some other structures of this formula higher, so one may still be lower. They rest partly on a stored DFT result in ABINIT's r²SCAN, shifted by a fit to the scale of our DFT code's r²SCAN, and partly on structures that a learned potential relaxed, and DFT didn't."]}, "run_times": {"this_property": ["The learned potential PET-MAD, relaxations and nudged elastic bands for a vacancy's hops (79 atoms, at least 6 paths, minima and saddles relaxed again with 319 atoms): 8.2 min on 16 vCPUs (AMD EPYC).", "The learned potential PET-MAD, finite-difference Hessian to precondition DFT's steps, 4 runs (79 atoms): 72 to 78 s each on 4 vCPUs (AMD EPYC), summing to 5.0 min.", "Our DFT code, r²SCAN single point, 8 runs (79 atoms, 1 k-point, charged cell): 30 to 43 s each on 4 vCPUs (Intel Xeon), summing to 5.3 min.", "Together these used 2.9 vCPU-hours."]}}